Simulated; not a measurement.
{"formula": "Mg9AgIn2", "space_group": "P4/mmm", "property": "electric field gradients and quadrupole couplings", "method": {"name": "r²SCAN", "program": "dft", "known_error": "In our tests on 74 crystals, 83 quadrupole couplings of various elements lay typically 10% from the measured ones, and within 25% four times in five, though small ones can be far off."}, "notes": ["The gradients are for atoms at rest. Vzz is the tensor's principal value of largest size. A coupling is the size of eQVzz/h, for the isotope's tabulated quadrupole moment Q (Stone, IAEA, INDC(NDS)-0833, 2021). A site's number counts its element's sites in the structure's order.", "Spin–orbit coupling is left out, which can move the gradients at and beside In. In our tests it moved some heavy elements' by next to nothing, and Bi's in Bi₂Se₃ by over half."], "caution": "Some of these results are doubtful; see the notes after them.", "structure": {"cell": {"a": 4.419, "c": 13.175}, "sites": [["Mg", "1a", 0, 0, 0], ["Mg", "2e", 0, 0.5, 0.5], ["Mg", "2g", 0, 0, 0.3285], ["Mg", "4i", 0, 0.5, 0.158], ["Ag", "1c", 0.5, 0.5, 0], ["In", "2h", 0.5, 0.5, 0.3291]], "relaxed_in": "r²SCAN", "starting_structure": "a calculated one from the Alexandria database"}, "values": {"sites": {"Mg1": {"Vzz_1e21_V_per_m2": -0.24, "asymmetry": 0.0, "isotope": "25Mg", "quadrupole_coupling_size_MHz": 1.15, "highest_NQR_line_MHz": 0.346}, "Mg2": {"Vzz_1e21_V_per_m2": -0.21, "asymmetry": 0.35, "isotope": "25Mg", "quadrupole_coupling_size_MHz": 1.03, "highest_NQR_line_MHz": 0.302}, "Mg3": {"Vzz_1e21_V_per_m2": null}, "Mg4": {"Vzz_1e21_V_per_m2": -0.1, "asymmetry": 0.32, "isotope": "25Mg", "quadrupole_coupling_size_MHz": 0.501, "highest_NQR_line_MHz": 0.147}, "Ag": {"Vzz_1e21_V_per_m2": 0.27, "asymmetry": 0.0}, "In": {"Vzz_1e21_V_per_m2": 1.29, "asymmetry": 0.0, "Vzz_axis": "along c", "isotope": "115In", "quadrupole_coupling_size_MHz": 24.0, "highest_NQR_line_MHz": 4.0}}}, "ground_state": {"method": "r²SCAN", "program": "dft", "energy_above_hull_meV_per_atom": 24, "magnetic_order": "none"}, "notes_on_the_results": {"notes": ["In 10²¹ V/m², Vzz comes out as −0.09 (asymmetry 0.00) at Mg3. That isn't given as a value, since it changes much with the k-points.", "At In, a coarser mesh of k-points changes the gradient by 18%.", "By Löwdin's projections, In's p orbital along the axis of Vzz holds 1.23 electrons, and the two across it 1.21 each on average. These counts move charge from anions to cations, so they compare only between sites with like neighbours, and to about 0.03 electron. In our tests an imbalance of under 0.2 electron followed the gradient poorly.", "At Mg1, Mg2, Mg4 and Ag, a coarser mesh of k-points may change the gradient by up to a quarter, or by 0.04 × 10²¹ V/m² where it is small."]}, "run_times": {"this_property": ["r²SCAN single point with electric field gradients (12 atoms, 726 k-points): 11 s on 16 vCPUs (AMD EPYC).", "r²SCAN single point with electric field gradients (12 atoms, 384 k-points): 19 s on 4 vCPUs (AMD EPYC).", "r²SCAN single point (12 atoms, 384 k-points): 27 s on 4 vCPUs (AMD EPYC).", "Together these used 6.0 vCPU-minutes."]}}